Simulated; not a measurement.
{"property": "XPS core-level shifts at a defect", "host": "silicon", "formula": "Si", "space_group": "Fd-3m", "defect": "C on a site of Si next to Ga on a site of Si", "symbol": "C_Si–Ga_Si(-1)", "charge": -1, "series": ["Core-level shifts of C in silicon", "Core-level shifts of Ga in silicon", "Core-level shifts of the host's atoms around a guest on a site of Si next to Ga on a site of Si in silicon"], "method": "Every value is calculated by DFT, and not measured, in the plane-wave PAW program VASP 6.6.1. The cell has 216 sites, on a lattice from r²SCAN in our DFT code, with one mean-value k-point, a cutoff of 410 eV, a finer grid for the density than usual and the PAW files C, Ga_d_GW and Si_GW. The start is the lowest state of this charge in an earlier search of many sites, shapes and spins, in r²SCAN and HSE06. Its relaxation is in the meta-GGA r²SCAN, as a closed shell. That state's bonds, charges and core levels are used to choose at most three atoms, within 5.5 Å of the defect. On that structure, r²SCAN, the screened hybrid HSE06 and the GGA PBEsol give each one's binding energy as the difference of two total energies (ΔSCF), without and with a whole core hole. Its electron leaves the cell, the valence electrons relax, and the atoms and the other core electrons are held. The hole has no spin, and there is no spin–orbit coupling. Such an energy holds a constant of the PAW file, so only its shift is given, from a reference in the same supercell. Our own code aligns each cell with the perfect one by its far atoms' core levels, and takes out the potential of a charged defect's images, as Kumagai and Oba's point charges (Phys. Rev. B 89, 195205) in the crystal's calculated static permittivity. The warm-ups start from neutral atoms' density, which in a charged cell draws a harmless warning from VASP's mixer (BRMIX).", "definitions": "A positive shift is to a higher binding energy. It's that between two peaks of one sample, with one Fermi level, in the limit of few defects. A defect that moves the Fermi level also moves all the peaks together, which isn't counted. A charged defect's own potential is counted, with no screening by free carriers or by a nearby defect of the other sign. The initial-state part is from the Kohn–Sham core level in the ground state, and the screening part is the rest, which is negative where the electrons screen the hole better than at the reference. The final state is the one that an SCF with a closed shell reached, and there are no satellites, widths or intensities. Few atoms lie beside a dilute defect, so a shift doesn't show that its peak could be seen. A small v is a vacancy.", "lab_check": "This method missed its lab check, whose mark was a mean miss of 25%. On 36 shifts of a host's atom with one or two known bonds changed, r²SCAN's mean miss was 0.63 eV, or 56% of the measured shifts' mean size (59% in HSE06 and 52% in PBEsol). Of the 34 that were measured at 0.3 eV or more, it gave 33 the right sign and 1 almost no shift, but it gave the smaller shift of Si–H in silicon the wrong sign. All are lines of O, C, Si, Ge or As, so no metal's line was checked, and none was measured at a lone defect in a bulk crystal. They are of the same bond at a surface, at an interface or in a film, where its strain, screening and charge differ. Our shift was too large in 13 of the 14 where our defect was charged (mostly O–H), and too small in 15 of the 22 where it was neutral. On 6 shifts between two forms of a guest, mostly in heavily doped or implanted samples, r²SCAN's mean miss was 2.55 eV (89%), with every sign right. Most of that miss is from two shifts in SiO₂ between forms of opposite charge, which it made about 2.5 times too large.", "known_error": "In our tests in r²SCAN, a cell about twice as large moved 35 shifts at 16 charged defects by a mean 0.02 eV (1.5% of their mean size) and at most 0.08, and 12 shifts at 6 neutral ones by a mean 0.04 eV (6%) and at most 0.15, at a deep defect in silicon. A cutoff of 600 eV with harder PAW files for the light elements moved 20 shifts by a mean 0.01 eV (0.7%). Like atoms' core levels in the perfect cells differ by up to 0.04 eV, and mostly by under 0.01, so a shift of under 0.1 eV means little. Searching 61 defects again, with three times the random moves, found a lower state at 7 of their 183 stable charges (4%).", "notes": ["With one k-point, atoms that should be alike beside a deep defect in silicon can differ in their places and shifts, and the most shifted of them is the one given. ", "In our tests on a few gas molecules, the frozen core of this PAW file for Si made Si 2p shifts about 10% larger than all-electron ΔSCF's in PySCF with bonds to F or Cl, and about 20% with bonds to O."], "lines": [{"line": "C 1s", "atom": "C1", "which": "the defect's own C", "neighbours_in_r²SCAN": "3 Si at 1.97 Å and 1 Ga at 2.15 Å", "against": "the line of C_Si(0) in the same crystal", "shift_eV": {"r²SCAN": -0.83, "HSE06": -0.85, "PBEsol": -0.76}, "agreement_between_methods": "The three methods agree on the sign. They span 0.09 eV, or 11% of their mean size.", "parts_in_r²SCAN_eV": {"initial_state": -0.83, "screening": 0.0}, "alignment_and_images_included_in_r²SCAN_eV": -0.22, "reference_sites_in_r²SCAN": [{"neighbours": "4 Si at 2.02 Å"}]}, {"line": "Ga 2p", "atom": "Ga2", "which": "the defect's own Ga", "neighbours_in_r²SCAN": "1 C at 2.15 Å and 3 Si at 2.44 Å", "against": "the line of Ga_Si(-1) in the same crystal", "shift_eV": {"r²SCAN": 0.39, "HSE06": 0.41, "PBEsol": 0.35}, "agreement_between_methods": "The three methods agree on the sign. They span 0.06 eV, or 16% of their mean size.", "parts_in_r²SCAN_eV": {"initial_state": 0.23, "screening": 0.16}, "alignment_and_images_included_in_r²SCAN_eV": -0.03, "reference_sites_in_r²SCAN": [{"neighbours": "4 Si at 2.38 Å"}]}, {"line": "Si 2p", "atom": "Si6", "which": "the Si whose bonds the defect changes most, or one of several such, which is on or near a site of its own, 2.4 Å from the nearest part of the defect", "neighbours_in_r²SCAN": "3 Si at 2.34 to 2.37 Å and 1 Ga at 2.44 Å", "against": "the line of Si in the perfect crystal", "shift_eV": {"r²SCAN": -0.68, "HSE06": -0.7, "PBEsol": -0.62}, "agreement_between_methods": "The three methods agree on the sign. They span 0.08 eV, or 12% of their mean size.", "parts_in_r²SCAN_eV": {"initial_state": -0.64, "screening": -0.04}, "alignment_and_images_included_in_r²SCAN_eV": -0.24, "reference_sites_in_r²SCAN": [{"neighbours": "4 Si at 2.36 Å"}]}], "structure_in_r²SCAN": {"shape": "One C lies on a 4-fold site of Si, with 3 Si at 1.97 Å and 1 Ga at 2.15 Å. One Ga lies 0.34 Å from a 4-fold site of Si, with 1 C at 2.15 Å and 3 Si at 2.44 Å. Those two atoms are 2.15 Å apart.", "largest_force_eV_per_Å": 0.02, "triplet_above_the_closed_shell_at_this_structure_and_k_point_eV": 1.07, "nearest_and_most_shifted_atoms": {"columns": "atom, x, y and z (Å from the defect's middle), and initial-state shift (eV; C 1s, Ga 2p and Si 2p) from its own site in the perfect crystal, or for one of the defect's own atoms from its reference", "rows": ["C1 0.621 -0.623 -0.621 -0.83", "Ga2 -0.621 0.623 0.621 +0.23", "Si3 -0.587 -1.718 -1.719 +0.27", "Si4 1.719 -1.718 0.587 +0.27", "Si5 1.718 0.588 -1.718 +0.25", "Si6 0.556 2.129 2.131 -0.64", "Si7 -2.131 2.128 -0.556 -0.64", "Si8 -2.131 -0.554 2.130 -0.63", "Si9 3.209 -3.209 -0.547 -0.24", "Si10 0.547 -3.209 -3.209 -0.24", "Si11 3.208 -0.547 -3.208 -0.25", "Si12 0.533 -3.178 2.100 -0.21", "Si13 -2.100 -3.178 -0.534 -0.21", "Si14 0.530 2.098 -3.177 -0.21", "Si15 3.176 2.099 -0.530 -0.21", "Si16 3.178 -0.532 2.100 -0.20", "Si17 1.908 3.535 0.841 -0.38", "Si18 -0.838 -1.907 3.534 -0.38", "Si19 -3.534 -1.908 0.838 -0.38", "Si20 1.911 0.841 3.536 -0.38", "Si21 -3.536 0.841 -1.910 -0.38"]}, "references": {"C_Si(0)": "One C lies on a 4-fold site of Si, with 4 Si at 2.02 Å.", "Ga_Si(-1)": "One Ga lies on a 4-fold site of Si, with 4 Si at 2.38 Å."}, "primitive_cell_Å": ["0.0000 2.7221 -2.7221", "-2.7221 -2.7221 0.0000", "0.0000 2.7221 2.7221"], "supercell_matrix": [[-3, -6, -3], [-3, 0, 3], [-3, 0, -3]], "nearest_image_Å": 16.3}, "run_times": ["r²SCAN relaxation in VASP, with core levels and a triplet's single point, 3 runs (216 atoms): 1,546 to 2,013 s each on 16 vCPUs (AMD EPYC).", "r²SCAN relaxation of the perfect cell in VASP, with core levels (216 atoms): 643 s on 16 vCPUs (AMD EPYC).", "r²SCAN single point in VASP, and its Bader charges in critic2 (216 atoms): 1,472 s on 16 vCPUs (AMD EPYC).", "r²SCAN single points without a core hole and with each, in VASP, from a semilocal warm-up, 4 runs (216 atoms): 589 to 2,957 s each on 16 vCPUs (AMD EPYC, Intel Xeon).", "HSE06 single point without a core hole, in VASP, from a semilocal warm-up, 4 runs (216 atoms): 1,165 to 1,902 s each on 16 vCPUs (AMD EPYC, Intel Xeon).", "HSE06 single point with a core hole, in VASP, from a semilocal warm-up, 6 runs (216 atoms): 1,392 to 3,114 s each on 16 vCPUs (AMD EPYC, Intel Xeon).", "PBEsol single points without a core hole and with each, in VASP, from a semilocal warm-up, 4 runs (216 atoms): 281 to 1,504 s each on 16 vCPUs (AMD EPYC, Intel Xeon).", "PBEsol single point without a core hole, in VASP, from a semilocal warm-up (216 atoms): 143 s on 16 vCPUs (Intel Xeon)."]}